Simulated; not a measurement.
{"formula": "BaAgSb", "space_group": "P6_3/mmc", "property": "point defect", "of": {"defect": "interstitial Sb"}, "method": {"name": "HSE06 supercell at one k-point, with the atoms held where r²SCAN+rVV10 left them after a search in PBEsol, and corrected for its size", "program": "VASP 6.6.1, with our DFT code for the band gap and the permittivities, and pydefect 0.10.1 for the correction", "known_error": "This sort of defect wasn't checked systematically, but donors' levels deeper than 0.1 eV were 0.3 eV from measured ones on average, and anion vacancies' 0.5 eV."}, "notes": ["Charges from −1 to −3 were calculated, in a supercell of 48 atoms whose images lie 9.7 Å apart. There, at one mean-value k-point, away from Γ, VASP relaxed nine defect structures with PBEsol, and then, with r²SCAN+rVV10, the best at each charge that the defect held. A relaxation stops, often at its first step in the second functional, once it is predicted to gain under 4 meV more in the first or 8 meV in the second, and that gain is counted. One that runs out of steps may have up to 50 meV left. The size correction (after Kumagai and Oba) uses a static permittivity of 19 to 20 by axis.", "Only its likeliest places were calculated, so a lower one may have been missed. Only the nearest neighbours are listed, so longer bonds may be left out.", "A shallow level's depth isn't the hybrid's own, since the model takes its mass and permittivity from the study in r²SCAN.", "The remaining notes are on the crystal's structure and ground state.", "With spin–orbit coupling a gap in r²SCAN+rVV10 is usually too narrow, so it needn't be nearer the real one than the gap without."], "caution": "Some of these results are doubtful; see the notes after them.", "structure": {"cell": {"a": 4.843, "c": 9.202}, "sites": [["Ba", "2a", 0, 0, 0], ["Ag", "2c", "1/3", "2/3", 0.25], ["Sb", "2d", "1/3", "2/3", 0.75]], "relaxed_in": "r²SCAN+rVV10", "starting_structure": "a calculated one from the Materials Project"}, "values": {"host_band_gap_eV": 0.51, "stable_charges": [0, -1], "further_charges_may_be_stable": true, "transition_levels": [{"charges": "0/-1", "above_valence_band_eV": 0.0, "below_conduction_band_eV": 0.51, "kind": "shallow acceptor"}]}, "ground_state": {"method": "r²SCAN+rVV10", "program": "our DFT code", "energy_above_hull_meV_per_atom": 0, "magnetic_order": "none"}, "notes_on_the_results": {"notes": ["VASP then ran HSE06 on three of the defect's structures and on the perfect cell, with the atoms held. Those are the states that were stable in r²SCAN or might become so, and the hybrid hasn't tested any other charge. The valence-band top is the perfect cell's highest level, moved by r²SCAN's step from its k-point to the true top, and the gap of 0.5 eV is HSE06's by our DFT code. These values leave out spin–orbit coupling, which narrows the ground state's gap by 0.16 eV.", "As the Fermi level rises through the gap, the defect's charge goes from 0 to −1. (0/−1) is shallow: no supercell had that charge, and a hydrogen-like model with a calculated band mass of 0.16 free-electron masses binds it by under 0.01 eV. No positive state was found to be stable in the gap.", "Counting from the valence-band top, the study from r²SCAN+rVV10's energies, in the same gap, has (0/−1) shallow, under 0.01 eV from the valence-band top by a hydrogen-like model; (−1/−2) at 0.41 eV.", "At a charge of −1, it has 1 Sb at 2.84 Å, 4 Ag at 2.95 to 3.02 Å and 3 Ba at 3.22 Å, and one Sb atom has moved 1.4 Å away from it.", "No run was made at a charge of 0, so a deeper state there isn't ruled out. No run was made at a positive charge, since the search stops where PBEsol shows no level of the defect's own for more holes, so such a state isn't ruled out.", "The remaining notes are on the crystal's structure and ground state.", "In r²SCAN+rVV10, a gap as narrow as this crystal's is often half the real one, or less."]}, "run_times": {"this_property": ["Our DFT code, r²SCAN single point, 2 runs (6 atoms): 6 s (75 k-points) and 8 s (256 k-points) on 4 vCPUs (AMD EPYC).", "Our DFT code, r²SCAN single point with band energies, 4 runs (6 atoms): from 5 s (144 k-points, bands at 4 k-points) to 11 s (196 k-points, bands at 84 k-points) on 4 vCPUs (AMD EPYC), summing to 30 s.", "Our DFT code, HSE06 single point (6 atoms, 108 k-points): 20 s on 16 vCPUs (AMD EPYC).", "Our DFT code, r²SCAN DFPT Γ-point phonons, permittivity and Born charges with their ground state (6 atoms, 196 k-points, 726-point k-mesh for the density and further k-points of its own for the field's response): 65 s on 16 vCPUs (AMD EPYC).", "pydefect, finite-size charge corrections, 15 runs: 2 to 4 s each on 4 vCPUs, summing to 38 s.", "Its runs, timed or not, include those on the perfect crystal, and the semilocal search for the defect's structures."]}}